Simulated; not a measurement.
{"formula": "ZrNiAl4", "space_group": "Cmcm", "property": "electric field gradients and quadrupole couplings", "method": {"name": "r²SCAN", "program": "our DFT code", "known_error": "In our tests on 74 crystals, 83 quadrupole couplings of various elements lay typically 10% from the measured ones, and within 25% four times in five, though small ones can be far off."}, "notes": ["The gradients are for atoms at rest. Vzz is the tensor's principal value of largest size. A coupling is the size of eQVzz/h, for the isotope's tabulated quadrupole moment Q (Stone, IAEA, INDC(NDS)-0833, 2021). A site's number counts its element's sites in the structure's order.", "The gradient at Ni is less sure than the known error says. In our repeats of gradients over 0.3 × 10²¹ V/m² that passed our other checks, our DFT code's and VASP's sizes differed by over a quarter at 17 of 48 sites of Ni and 12 of 44 of Ir, against 4% of all others."], "caution": "Some of these results are doubtful; see the notes after them.", "values": {"sites": {"Zr": {"Vzz_1e21_V_per_m2": 5.59, "asymmetry": 0.5, "isotope": "91Zr", "quadrupole_coupling_size_MHz": 23.8, "highest_NQR_line_MHz": 6.84}, "Ni": {"Vzz_1e21_V_per_m2": 2.6, "asymmetry": 0.92, "isotope": "61Ni", "quadrupole_coupling_size_MHz": 10.2, "highest_NQR_line_MHz": 5.78}, "Al1": {"Vzz_1e21_V_per_m2": 1.81, "asymmetry": 0.76, "Vzz_axis": "at 47° to its shortest bond (to Al)", "isotope": "27Al", "quadrupole_coupling_size_MHz": 6.41, "highest_NQR_line_MHz": 1.76}, "Al2": {"Vzz_1e21_V_per_m2": -3.98, "asymmetry": 0.05, "Vzz_axis": "along b (towards a neighbouring Ni)", "isotope": "27Al", "quadrupole_coupling_size_MHz": 14.1, "highest_NQR_line_MHz": 4.23}, "Al3": {"Vzz_1e21_V_per_m2": 1.98, "asymmetry": 0.66, "Vzz_axis": "along b", "isotope": "27Al", "quadrupole_coupling_size_MHz": 7.03, "highest_NQR_line_MHz": 1.97}}}, "structure": {"cell": {"a": 3.95, "b": 14.875, "c": 6.457}, "sites": [["Zr", "4c", 0, 0.3835, 0.25], ["Ni", "4c", 0, 0.728, 0.25], ["Al", "4a", 0, 0, 0], ["Al", "4c", 0, 0.5744, 0.25], ["Al", "8f", 0, 0.1863, 0.0506]], "relaxed_in": "r²SCAN", "starting_structure": "a calculated one from the Alexandria database"}, "ground_state": {"method": "r²SCAN", "program": "our DFT code", "energy_above_hull_meV_per_atom": 76, "magnetic_order": "none"}, "notes_on_the_results": {"notes": ["By Löwdin's projections, Al1's p orbital along the axis of Vzz holds 0.66 electrons, and the two across it 0.78 each on average; Al2's p orbital along the axis of Vzz holds 0.88 electrons, and the two across it 0.68 each on average; Al3's p orbital along the axis of Vzz holds 0.72 electrons, and the two across it 0.82 each on average. These counts move charge from anions to cations, so they compare only between sites with like neighbours, and to about 0.03 electron. In our tests an imbalance of under 0.2 electron followed the gradient poorly.", "At Zr and Ni, a coarser mesh of k-points may change the gradient by up to a quarter, or by 0.04 × 10²¹ V/m² where it is small.", "Where the asymmetry is near 1, Vzz's sign and axis say little."]}, "run_times": {"this_property": ["Our DFT code, r²SCAN single point with electric field gradients, 2 runs (12 atoms): 7 s (480 k-points) and 11 s (1,080 k-points) on 16 vCPUs (AMD EPYC).", "Our DFT code, r²SCAN single point (12 atoms, 480 k-points): 7 s on 16 vCPUs (AMD EPYC).", "Together these used 6.7 vCPU-minutes."]}}